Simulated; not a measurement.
{"molecule": "WF3Cl2", "what": "The cross section and rate for the ionisation of dichlorotrifluorotungsten by electrons, with its polarisability, in the gas", "formula": "Cl2F3W", "about": "Each species is calculated as one molecule in vacuum, in its lowest form found. Molecules are chosen to fill series, and some have never been made.", "series": ["The ions of MF3Cl2, in the gas", "The ions of WFₙCl2, in the gas", "The ions of WF₅₋ₙClₙ, in the gas", "The ions of WF3Clₙ, in the gas"], "method": {"structure": "The lowest form found of the neutral, a doublet, from starts that the learned potential OrbMol-v2 proposed. It was relaxed in ωB97X-D3(BJ), in PySCF.", "cross_section": "The binary-encounter-Bethe (BEB) model of Kim and Rudd (Phys. Rev. A 50, 3954), a formula with no fitted constant, on the binding and kinetic energies of Hartree–Fock orbitals from PySCF 2.15.1. Those are in def2-TZVP. The level with the largest share (88%) of the orbital that ωB97X-D3(BJ)'s ion lacks is moved to ωB97M-V's vertical ionisation energy, as is any that lies above that, and the others keep Hartree–Fock's energies, which are often too deep. The rates depend strongly on those levels, so they're rougher than the peak. It's the total over all the ions that a collision gives, but leaves out excitation followed by autoionisation. Orbitals of like energies are listed together. Atoms beyond Ne have that basis uncontracted, and SBKJC core potentials, after Huo and Kim (Chem. Phys. Lett. 319, 576). Ionisation from those cores is left out.", "on_G₀W₀'s_levels": "The same sum, on ωB97X-D3(BJ)'s orbitals in that basis, with their binding energies from PySCF's G₀W₀ (density-fitted, by analytic continuation), and with no level moved. Each estimates a band of the photoelectron spectrum, without spin–orbit coupling, though beyond about 20 eV a real band often breaks up into satellites. Levels that DFT puts deeper than 40 eV only keep DFT's energies, and are marked so. A level's make-up is Löwdin's, in the free atoms' orbitals. Each spin has levels of its own, which only roughly stand for the ion's multiplets.", "dipole_and_polarisability": "ωB97M-V without its VV10 term, in PySCF, with all electrons in x2c-TZVPPall and diffuse functions. The polarisability is the electronic part alone, from the dipole in small static fields."}, "checks_against_measurements": ["On 1 measured peak cross section of a transition metal's compound, BEB on Hartree–Fock's levels is off by 0.30 Å² (2.0%), but that is too few to judge. BEB on G₀W₀'s levels is off by 9.7%.", "The rates, and the cross sections away from the peak, aren't checked.", "On 23 measured first photoelectron bands of transition metals' compounds (mostly closed shells), G₀W₀ is off by a mean of 0.25 eV (2.6%) and at most 0.7 eV, which passes the limit of 5% that was set beforehand. Their deeper levels aren't checked.", "On 16 measured polarisabilities (of hydrides, halides, three metallocenes and OsO4), ωB97M-V is off by a mean of 0.31 Å³ (3.6%), which passes the limit of 6% that was set beforehand, as do its trends. It had no case like this one, so this counts as unchecked."], "vertical_ionisation_energy_eV": {"ωB97M-V": 9.42, "PBE0-D3(BJ)": 9.18, "r²SCAN-D4": 8.84, "B2GP-PLYP-D3(BJ)": 9.01, "CCSD(T)": 9.17}, "Hartree–Fock_orbitals_[binding_eV,kinetic_eV,electrons]": [[11.7, 47.5, 1, "moved to the ionisation energy"], [12.8, 25.0, 1], [13.3, 26.5, 3], [14.3, 31.0, 1], [14.4, 25.5, 2], [14.7, 36.9, 1], [14.8, 32.2, 1], [15.8, 45.0, 1], [16.2, 30.0, 2], [17.4, 85.2, 2], [17.7, 75.5, 1], [18.7, 79.0, 1], [19.1, 74.2, 2], [19.4, 82.9, 3], [19.7, 80.0, 2], [20.4, 75.3, 4], [20.6, 74.7, 1], [21.5, 79.0, 2], [29.9, 15.9, 2], [30.9, 16.0, 2], [42.5, 105.8, 2], [43.8, 108.2, 2], [44.6, 105.0, 2], [58.1, 50.6, 2], [60.3, 50.4, 4], [99.9, 37.0, 2], [716.7, 1013.4, 6]], "BEB_cross_section_Å²": {"10 eV": 0.0338, "12 eV": 0.156, "15 eV": 0.671, "20 eV": 2.62, "30 eV": 6.42, "50 eV": 10.1, "70 eV": 11.4, "100 eV": 11.7, "200 eV": 10.0, "500 eV": 6.3, "1000 eV": 3.93}, "its_peak": {"eV": 93, "Å²": 11.7}, "BEB_rate_coefficient_for_Maxwellian_electrons_m³_per_s": {"kT = 2 eV": {"value": 1.2e-16, "with_the_methods'_highest_and_lowest_ionisation_energies": [1.2e-16, 1.5e-16]}, "kT = 3 eV": {"value": 1.2e-15, "with_the_methods'_highest_and_lowest_ionisation_energies": [1.2e-15, 1.3e-15]}, "kT = 5 eV": {"value": 9.7e-15, "with_the_methods'_highest_and_lowest_ionisation_energies": [9.7e-15, 1e-14]}, "kT = 10 eV": {"value": 6.2e-14, "with_the_methods'_highest_and_lowest_ionisation_energies": [6.2e-14, 6.4e-14]}}, "on_G₀W₀'s_levels": {"G₀W₀_levels_[binding_eV,kinetic_eV,electrons,make-up]": [[9.2, 53.7, 1, "52% W 5d, 34% Cl 3p"], [11.9, 26.0, 1, "97% Cl 3p"], [12.3, 28.4, 3, "91% Cl 3p"], [13.1, 39.5, 1, "71% Cl 3p, 21% F 2p"], [13.4, 29.4, 2, "86% Cl 3p"], [13.4, 43.0, 2, "68% Cl 3p, 25% F 2p"], [13.8, 46.8, 1, "57% Cl 3p, 33% F 2p"], [14.8, 35.0, 2, "70% Cl 3p"], [14.8, 86.2, 2, "96% F 2p"], [15.3, 64.5, 1, "66% F 2p, 22% Cl 3p"], [15.7, 72.6, 1, "76% F 2p"], [16.6, 86.8, 2, "97% F 2p"], [16.7, 73.3, 3, "78% F 2p"], [16.9, 73.8, 3, "78% F 2p"], [17.7, 73.5, 4, "76% F 2p, 20% W 5d"], [18.6, 79.7, 2, "80% F 2p"], [25.2, 16.1, 2, "90% Cl 3s"], [26.0, 16.1, 2, "89% Cl 3s"], [36.1, 107.0, 2, "90% F 2s"], [37.6, 108.0, 4, "90% F 2s"], [52.8, 50.2, 3, "97% W 5p", "DFT's"], [53.8, 50.1, 3, "96% W 5p", "DFT's"], [89.0, 37.4, 2, "98% W 5s", "DFT's"], [675.0, 1012.9, 6, "100% F 1s", "DFT's"]], "BEB_cross_section_Å²": {"10 eV": 0.0446, "12 eV": 0.168, "15 eV": 1.13, "20 eV": 3.88, "30 eV": 8.36, "50 eV": 12.5, "70 eV": 13.8, "100 eV": 14.0, "200 eV": 11.8, "500 eV": 7.32, "1000 eV": 4.54}, "its_peak": {"eV": 88, "Å²": 14.0}, "BEB_rate_coefficient_for_Maxwellian_electrons_m³_per_s": {"kT = 2 eV": 1.8e-16, "kT = 3 eV": 1.8e-15, "kT = 5 eV": 1.4e-14, "kT = 10 eV": 8.2e-14}, "agreement": "Its first level, at 9.21 eV, is 2% below ωB97M-V's vertical ionisation energy without its spin–orbit shift. Its peak is 20% above that on Hartree–Fock's levels, and its rate at kT = 3 eV is 47% above theirs."}, "in_ωB97M-V": {"dipole_moment_D": 0.27, "mean_polarisability_Å³": 10.6}, "atoms_in_ωB97X-D3(BJ)_Å": "W 0.000 0.000 0.000; F -0.311 -0.117 -1.862; F 1.762 -0.290 -0.351; F -1.081 1.465 0.013; Cl 0.471 0.303 2.224; Cl -1.115 -1.892 0.358", "run_times": ["ωB97X-D3(BJ) relaxations of a neutral species, with its vibrations, and its single points in four functionals and with spin–orbit coupling, and its ions at that structure, its Hartree–Fock orbitals and its dipole in small fields, in PySCF (6 atoms): 1,028 s on 8 vCPUs (Intel Xeon).", "ωB97X-D3(BJ) single points of a neutral and its cation, with the neutral's Hartree–Fock orbitals and G0W0 levels, in PySCF (6 atoms): 111 s on 4 vCPUs (AMD EPYC)."]}